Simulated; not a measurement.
{"formula": "W2Cr3Mn", "space_group": "R-3m", "property": "plasma frequency and Fermi velocity", "method": {"name": "r²SCAN", "program": "The DFT code and BoltzTraP2 26.3.1", "known_error": "In our tests on 28 metals, its plasma frequencies missed the measured ones by 13% in the median and were mostly too high, most of all in the magnets Fe and FeSn, at 1.7 and 2.6 times the measured."}, "notes": ["BoltzTraP2 interpolated the bands from 983 irreducible k-points. The sums over the Fermi surface are at 300 K, without spin–orbit coupling, averaged over magnetic domains. The plasma frequency is Drude's, unscreened. All electrons are taken to have one mean free path λ, which isn't calculated. Correlations that make electrons heavier are left out.", "These are the figures of the magnetic order that is given, and can change much with that order.", "The remaining notes are on the crystal's structure and ground state.", "r²SCAN puts the magnetic metals Cr, Fe and Co too low in energy beside many of their compounds, so one that has been made can seem unstable, most of all where that element is among its competing phases.", "A non-collinear magnetic order, of which none was calculated, may be lower.", "r²SCAN can give a metal moments that are too large, or that the real one lacks, and can choose the wrong order."], "caution": "The crystal's structure or ground state is in some doubt; see the notes after the results.", "structure": {"cell": {"a": 4.707, "c": 12.168}, "sites": [["W", "6c", 0, 0, 0.3781], ["Cr", "9d", 0.5, 0, 0.5], ["Mn", "3a", 0, 0, 0]], "relaxed_in": "r²SCAN", "starting_structure": "a calculated one from the Alexandria database"}, "values": {"plasma_frequency_eV": 2.41, "rms_fermi_velocity_1e5_m_per_s": 1.93, "resistivity_times_mean_free_path_1e-16_ohm_m2": 17.9, "lowest_plasma_frequency_eV": 2.36, "highest_plasma_frequency_eV": 2.43, "resistivity_times_mean_free_path_along_best_axis_1e-16_ohm_m2": 17.9, "resistivity_times_mean_free_path_along_worst_axis_1e-16_ohm_m2": 18.0}, "ground_state": {"method": "r²SCAN", "program": "dft", "energy_above_hull_meV_per_atom": 234, "magnetic_order": "antiferromagnetic", "kind_of_order_is_decided_in_this_method": false}, "notes_on_the_results": {"notes": ["The plasma frequency is 2.43 eV in the ab plane and 2.36 along c, with a root mean square of 2.41. On their own k-mesh, these sums have 0.77 states per eV and atom at the Fermi level.", "The resistivity times λ is 17.9 × 10⁻¹⁶ Ω m² in the ab plane and 18.0 along c, with a harmonic mean of 17.9.", "The remaining notes are on the crystal's structure and ground state.", "The magnetic order is undecided, since the lowest states are too close to rank with confidence.", "In its magnetic order, a distortion strains the crystal by up to 0.4%, which is averaged out in the structure that is given."]}, "run_times": {"this_property": ["r²SCAN single point with band energies, 6 runs (12 atoms, 560 k-points, spin-polarised): from 47 s (bands at 387 k-points) to 62 s (bands at 320 k-points) on 16 vCPUs (AMD EPYC), summing to 5.2 min.", "BoltzTraP2, band interpolation and Boltzmann transport, 3 runs (12 atoms): from 5 s (20 bands, 144 irreducible k-points) to 9 s (22 bands, 983 irreducible k-points) on 4 vCPUs (Intel Xeon), summing to 20 s.", "Together these used 84 vCPU-minutes."]}}